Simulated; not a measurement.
{"formula": "CeB6", "space_group": "Pm-3m", "property": "sound speeds, the Debye temperature, and rough estimates of the thermal conductivity", "method": {"name": "Christoffel's equation for sound, starting from the crystal as relaxed in vdW-DF2", "program": "VASP 6.6.1", "run_in": "vdW-DF2", "by_quantity": ["Debye temperature, longitudinal speed of sound, transverse speed of sound: vdW-DF2, from the elastic constants"], "in_general": "The elastic constants, from strained cells in the ground state's own method, give the speeds and the Debye temperature. Cahill's model gives the conductivity of a glass, and Slack's formula a rough one for the crystal, with no scattering calculated and the anharmonicity guessed from Poisson's ratio. In our test on 51 measured crystals, with r²SCAN's elastic constants, Slack's was typically off by a factor of 2.6, either way. The ground state's own program gives the stresses. Our own scripts fit the elastic constants to them, and apply the published formulas."}, "values": {"longitudinal_sound_speed_of_a_polycrystal_in_km/s": 8.32, "shear_sound_speed_of_a_polycrystal_in_km/s": 5.15, "Debye_mean_of_the_sound_speeds_in_km/s": 5.56, "highest_sound_speed_in_any_direction_in_km/s": 9.67, "lowest_sound_speed_in_any_direction_in_km/s": 4.3, "acoustic_impedance_of_a_polycrystal_in_MRayl": 39.1, "Debye_temperature_from_the_elastic_constants_in_K": 760, "least_lattice_thermal_conductivity_at_300_K_by_Cahill's_model_in_W/(m_K)": 1.56, "lattice_thermal_conductivity_at_300_K_by_Slack's_formula_in_W/(m_K)": null}, "structure": {"cell": {"a": 4.168}, "sites": [["Ce", "1a", 0, 0, 0], ["B", "6f", 0.1995, 0.5, 0.5]], "relaxed_in": "vdW-DF2", "starting_structure": "a measured one from the Crystallography Open Database"}, "notes_on_the_results": {"notes": ["Sound, from the elastic constants by VASP's vdW-DF2: in a polycrystal 8.32 km/s lengthwise and 5.15 in shear, from a bulk modulus of 159 GPa, a shear modulus of 125 GPa and a density of 4.70 g/cm³. Its acoustic impedance is 39.1 MRayl.", "The three waves' speeds in km/s are 9.67, 4.30 and 4.30 along a. Over all directions they range from 4.30 to 9.67.", "Debye temperature: 760 K, from a mean speed of 5.56 km/s, which is over the single crystal's directions and weights the slowest waves most.", "Cahill's model gives 1.56 W/(m K) at 300 K for the conductivity that its lattice would have as a glass, which is roughly the least that it could have.", "In vdW-DF2 it is a metal, whose electrons carry and scatter heat, so Slack's estimate is left out."]}, "run_times": {"this_calculation": ["The learned potential PET-OMat, finite-difference Hessian to precondition DFT's relaxation, 5 runs (14 atoms): 9 to 10 s each on 4 vCPUs (AMD EPYC), summing to 47 s.", "VASP, vdW-DF2 relaxation in a fixed cell for the elastic constants, 5 runs (14 atoms, 1,372 k-points, spin-polarised): from 7.8 min (2 steps) to 63 min (3 steps) on 16 vCPUs, summing to 2.6 h.", "Together these used 42 vCPU-hours."]}}